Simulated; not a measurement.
{"material": "amorphous Mg₀.₅Si₀.₅O₁.₂₉N₀.₁₄ on 4H-SiC", "family": "amorphous insulators on GaN and silicon carbide", "design": {"channel": "4H-SiC", "host": "Si", "guest": "Mg", "share": 0.5, "nitrogen": 0.1}, "what": "one cell of amorphous Mg₀.₅Si₀.₅O₁.₂₉N₀.₁₄", "formula": "Mg26N8O66Si26", "method": "Quenched from the melt with the learned potential PET-MAD, which also gave the vibrations, and relaxed with its cell in r²SCAN (our DFT code). The gap with vibrations is from one snapshot, so its difference from the gap at rest is noisy. A gap is at Γ. It passes over one filled level for every 20 anions, and up to as many empty ones that are spread over fewer than ten atoms. The optical permittivity is from r²SCAN in VASP.", "check_against_measurements": {"summary": "Barriers for holes were compared with 18 photoemission values from three groups, mostly of simple oxides on GaN. A change of insulator within one group's values was 0.63 eV off, against 1.03 eV for predicting no change, but among the metal oxides alone it was hardly better than predicting no change. Barriers for electrons failed the same check (1.6 eV off, no better than no change), and oxynitrides, the interface's own dipole and the other properties are unchecked.", "properties": {"barrier for holes": {"bar": "missed, with an error in a change of 0.63 eV, where 0.5 was allowed and predicting no change gives 1.03", "least_change_taken_as_resolved": "0.65 eV"}}, "failed": {"barrier for electrons": "an error in a change of 1.63 eV, against a bar of 0.50 and 1.60 for predicting no change"}}, "known_limit": "Against 12 measured cases on GaN and SiC, ten of this method's conduction edges were within about 0.8 eV, as often high as low. MgO's was about 3 eV too low, and that of an oxide of Al and Ti 1.5 eV too high. So a change in the barrier for electrons between insulators was no better than predicting none.", "caveats": ["By our own rule, a cell is partly crystallised if its cations' strongest Bragg peak is over half a perfect crystal's. Glassy ones have 0.15 to 0.4 of it, and some lie between.", "The hybrid's gaps of these glasses can miss those of real films by about 2 eV either way. Silica's is 9.9 eV against a measured 8.9 (Afanas'ev and Stesmans, 2000), and MgO's barriers on GaN are 2.3 eV for holes and 0.1 for electrons, against a measured 1.2 and 2.8 (Supardan and colleagues, 2019)."], "quench_ps": 14.4, "partly_crystallised": false, "density_g_cm3": 2.384, "optical_permittivity_zz": 2.387, "gap_ev": {"r2scan": 3.664, "hse06": 4.657, "dielectric_dependent_pbe0": 6.936, "dielectric_dependent_pbe0_with_vibrations": 6.455}, "cations": {"Mg": {"anions_around": 4.346, "median_bond_angstrom": 2.004}, "Si": {"anions_around": 4.0, "median_bond_angstrom": 1.644}}, "largest_force_left_ev_angstrom": 0.024, "structure_from_learned_potential": {"lattice_angstrom": [[12.067, 0.0, 0.0], [0.0, 12.067, 0.0], [0.0, 0.0, 12.067]], "sites_fractional": [["Mg", 0.2685, 0.4067, 0.7226], ["Si", 0.368, 0.9392, 0.9868], ["O", 0.0146, 0.0804, 0.4102], ["O", 0.4171, 0.5429, 0.0006], ["Si", 0.0634, 0.8714, 0.2762], ["Mg", 0.941, 0.5088, 0.3569], ["O", 0.7529, 0.6462, 0.6226], ["Mg", 0.1273, 0.2686, 0.1129], ["Si", 0.1398, 0.0373, 0.4383], ["O", 0.9823, 0.2008, 0.5869], ["O", 0.6818, 0.3435, 0.4707], ["N", 0.9867, 0.6084, 0.63], ["Si", 0.1038, 0.5835, 0.5602], ["O", 0.2439, 0.3936, 0.3376], ["Mg", 0.4956, 0.5197, 0.142], ["O", 0.4278, 0.3849, 0.209], ["Mg", 0.1301, 0.1998, 0.6543], ["O", 0.158, 0.0333, 0.5736], ["Mg", 0.2612, 0.5036, 0.9859], ["O", 0.2596, 0.2845, 0.6011], ["O", 0.8433, 0.0685, 0.7644], ["O", 0.4155, 0.0576, 0.9457], ["Si", 0.9189, 0.1476, 0.4833], ["O", 0.4245, 0.054, 0.2638], ["N", 0.7243, 0.6964, 0.2573], ["O", 0.5804, 0.0312, 0.1205], ["O", 0.2032, 0.4072, 0.87], ["Si", 0.4548, 0.7657, 0.5656], ["Mg", 0.3474, 0.1758, 0.5239], ["Si", 0.9099, 0.2802, 0.0199], ["O", 0.1464, 0.7576, 0.2486], ["Si", 0.7614, 0.3141, 0.3613], ["O", 0.1715, 0.7078, 0.5383], ["O", 0.7645, 0.2675, 0.6616], ["O", 0.0467, 0.5772, 0.9112], ["Mg", 0.2716, 0.4092, 0.4967], ["Mg", 0.414, 0.7029, 0.0167], ["O", 0.0554, 0.278, 0.7766], ["O", 0.3708, 0.6937, 0.6509], ["Mg", 0.1829, 0.5362, 0.3016], ["O", 0.5188, 0.8641, 0.6301], ["N", 0.7184, 0.0279, 0.9493], ["Mg", 0.524, 0.3512, 0.344], ["Si", 0.6655, 0.3669, 0.0176], ["Mg", 0.6693, 0.1757, 0.1556], ["O", 0.5451, 0.5267, 0.3179], ["O", 0.2221, 0.0949, 0.7574], ["Mg", 0.7196, 0.105, 0.6565], ["O", 0.7984, 0.3406, 0.0559], ["Mg", 0.7102, 0.9791, 0.4463], ["O", 0.2298, 0.6714, 0.9853], ["Si", 0.8433, 0.0631, 0.8985], ["O", 0.381, 0.0385, 0.6192], ["O", 0.8109, 0.4262, 0.3078], ["N", 0.5215, 0.6752, 0.4874], ["O", 0.802, 0.5451, 0.8021], ["Si", 0.6969, 0.5691, 0.7296], ["O", 0.197, 0.5045, 0.6132], ["Si", 0.8272, 0.7441, 0.3422], ["O", 0.559, 0.8684, 0.262], ["Mg", 0.9522, 0.5766, 0.7898], ["O", 0.7647, 0.8352, 0.4222], ["O", 0.0581, 0.959, 0.1769], ["O", 0.8673, 0.2384, 0.3952], ["Mg", 0.2611, 0.1083, 0.9091], ["Mg", 0.7008, 0.5296, 0.2451], ["O", 0.0857, 0.5386, 0.4338], ["Si", 0.6278, 0.7675, 0.1866], ["Mg", 0.5726, 0.1108, 0.9119], ["O", 0.8772, 0.2001, 0.9153], ["O", 0.4245, 0.4736, 0.4876], ["Si", 0.1091, 0.3163, 0.8917], ["O", 0.2796, 0.2208, 0.2061], ["O", 0.5948, 0.0418, 0.5377], ["O", 0.3422, 0.8238, 0.5035], ["O", 0.0863, 0.7985, 0.8892], ["N", 0.2493, 0.1026, 0.3965], ["O", 0.9413, 0.0058, 0.9751], ["O", 0.3959, 0.8291, 0.9166], ["O", 0.5326, 0.6904, 0.1319], ["O", 0.6369, 0.4509, 0.1198], ["O", 0.5702, 0.0623, 0.7445], ["Si", 0.4899, 0.9628, 0.1949], ["Si", 0.4533, 0.5781, 0.4044], ["O", 0.0112, 0.3602, 0.9775], ["Si", 0.2647, 0.7716, 0.6117], ["Si", 0.0284, 0.6927, 0.2012], ["Si", 0.0961, 0.686, 0.9609], ["O", 0.2183, 0.4126, 0.1281], ["O", 0.8167, 0.0698, 0.5188], ["O", 0.6099, 0.2416, 0.0241], ["Si", 0.7043, 0.9771, 0.0758], ["Si", 0.8667, 0.5913, 0.5615], ["O", 0.1313, 0.9072, 0.388], ["O", 0.9713, 0.2152, 0.1227], ["O", 0.1653, 0.2169, 0.9662], ["O", 0.4187, 0.2317, 0.3861], ["O", 0.3335, 0.623, 0.3489], ["O", 0.7799, 0.0435, 0.1685], ["O", 0.4015, 0.9026, 0.1134], ["O", 0.6635, 0.2605, 0.2873], ["O", 0.2323, 0.9558, 0.9731], ["Mg", 0.684, 0.6993, 0.4812], ["Mg", 0.2472, 0.7595, 0.3852], ["O", 0.6364, 0.4173, 0.9013], ["N", 0.9486, 0.7861, 0.2775], ["Si", 0.3415, 0.15, 0.3095], ["N", 0.24, 0.8687, 0.7031], ["Mg", 0.5053, 0.4984, 0.868], ["O", 0.0333, 0.5646, 0.2275], ["Mg", 0.0698, 0.9142, 0.0034], ["Mg", 0.9358, 0.059, 0.1357], ["Si", 0.7367, 0.3766, 0.5914], ["Mg", 0.2431, 0.8151, 0.8596], ["N", 0.8506, 0.6343, 0.4292], ["O", 0.5788, 0.616, 0.7653], ["O", 0.0263, 0.7287, 0.0731], ["O", 0.8452, 0.4533, 0.5601], ["O", 0.6499, 0.4613, 0.6504], ["Mg", 0.4838, 0.5323, 0.6398], ["O", 0.4115, 0.4513, 0.7509], ["Si", 0.2525, 0.0011, 0.6691], ["O", 0.69, 0.845, 0.0916], ["Si", 0.3006, 0.3581, 0.221], ["Mg", 0.9057, 0.223, 0.7362], ["Si", 0.5161, 0.0017, 0.6385]]}, "structure_after_r2scan": {"lattice_angstrom": [[11.788, 0.034, -0.311], [0.034, 12.242, -0.03], [-0.311, -0.03, 12.223]], "sites_fractional": [["Mg", 0.2776, 0.4009, 0.721], ["Si", 0.364, 0.941, 0.986], ["O", 0.0081, 0.0795, 0.3995], ["O", 0.4083, 0.5448, 0.9923], ["Si", 0.058, 0.8683, 0.2761], ["Mg", 0.9398, 0.5064, 0.3675], ["O", 0.7642, 0.6389, 0.633], ["Mg", 0.1358, 0.2611, 0.1058], ["Si", 0.1388, 0.0397, 0.4281], ["O", 0.9769, 0.1888, 0.5834], ["O", 0.6796, 0.3482, 0.4653], ["N", 0.0007, 0.5985, 0.639], ["Si", 0.1144, 0.5794, 0.5649], ["O", 0.2422, 0.3962, 0.3318], ["Mg", 0.4897, 0.5195, 0.1363], ["O", 0.4277, 0.3912, 0.2125], ["Mg", 0.1298, 0.201, 0.6464], ["O", 0.1572, 0.0405, 0.5621], ["Mg", 0.2443, 0.5041, 0.9864], ["O", 0.2579, 0.285, 0.5949], ["O", 0.8372, 0.0658, 0.7634], ["O", 0.4207, 0.0493, 0.9366], ["Si", 0.9133, 0.1433, 0.4743], ["O", 0.4347, 0.0621, 0.27], ["N", 0.7231, 0.6985, 0.2564], ["O", 0.5771, 0.0364, 0.119], ["O", 0.2083, 0.3995, 0.8631], ["Si", 0.4574, 0.762, 0.5765], ["Mg", 0.3459, 0.1759, 0.5219], ["Si", 0.9105, 0.2831, 0.0097], ["O", 0.1399, 0.7558, 0.2501], ["Si", 0.7577, 0.3173, 0.3578], ["O", 0.1699, 0.7054, 0.5345], ["O", 0.7652, 0.2631, 0.6509], ["O", 0.0852, 0.5779, 0.916], ["Mg", 0.2708, 0.4103, 0.4934], ["Mg", 0.3912, 0.7004, 0.0278], ["O", 0.0559, 0.2715, 0.7693], ["O", 0.3698, 0.7012, 0.6601], ["Mg", 0.1811, 0.5402, 0.3083], ["O", 0.524, 0.8621, 0.6383], ["N", 0.715, 0.0274, 0.9495], ["Mg", 0.5208, 0.3598, 0.355], ["Si", 0.6674, 0.3727, 0.0169], ["Mg", 0.6622, 0.179, 0.1537], ["O", 0.5465, 0.5344, 0.3217], ["O", 0.2248, 0.0956, 0.7486], ["Mg", 0.7184, 0.1023, 0.643], ["O", 0.8057, 0.3504, 0.0515], ["Mg", 0.6961, 0.9733, 0.4332], ["O", 0.2271, 0.6664, 0.0512], ["Si", 0.8379, 0.0648, 0.8965], ["O", 0.3787, 0.0338, 0.6136], ["O", 0.8072, 0.4283, 0.3102], ["N", 0.5228, 0.6714, 0.5005], ["O", 0.8208, 0.5314, 0.8057], ["Si", 0.7095, 0.5603, 0.7351], ["O", 0.218, 0.509, 0.617], ["Si", 0.8231, 0.7422, 0.3505], ["O", 0.5627, 0.8768, 0.2624], ["Mg", 0.9764, 0.5579, 0.7975], ["O", 0.7605, 0.8313, 0.4296], ["O", 0.0536, 0.9528, 0.1758], ["O", 0.866, 0.2414, 0.3929], ["Mg", 0.2672, 0.1125, 0.8988], ["Mg", 0.6975, 0.5348, 0.2463], ["O", 0.0927, 0.5251, 0.4433], ["Si", 0.6242, 0.7717, 0.1863], ["Mg", 0.5731, 0.1139, 0.9019], ["O", 0.8671, 0.2019, 0.9095], ["O", 0.4312, 0.4699, 0.4824], ["Si", 0.1122, 0.3116, 0.8844], ["O", 0.2833, 0.2237, 0.2054], ["O", 0.5888, 0.032, 0.5337], ["O", 0.3431, 0.8225, 0.5078], ["O", 0.0937, 0.7954, 0.9191], ["N", 0.2484, 0.1044, 0.3881], ["O", 0.943, 0.0132, 0.9737], ["O", 0.3762, 0.8245, 0.9254], ["O", 0.5218, 0.6963, 0.1357], ["O", 0.6356, 0.4534, 0.1186], ["O", 0.5723, 0.0663, 0.737], ["Si", 0.4905, 0.9716, 0.1956], ["Si", 0.4562, 0.5794, 0.4084], ["O", 0.0108, 0.359, 0.961], ["Si", 0.2619, 0.7749, 0.6095], ["Si", 0.0152, 0.6892, 0.2079], ["Si", 0.1033, 0.6844, 0.9901], ["O", 0.2145, 0.4061, 0.1196], ["O", 0.8071, 0.0685, 0.5016], ["O", 0.6126, 0.2476, 0.0183], ["Si", 0.7007, 0.9795, 0.0748], ["Si", 0.8751, 0.5866, 0.5687], ["O", 0.1336, 0.9088, 0.385], ["O", 0.977, 0.2165, 0.1107], ["O", 0.1699, 0.2148, 0.9603], ["O", 0.4196, 0.2359, 0.3918], ["O", 0.3314, 0.6247, 0.3548], ["O", 0.7812, 0.046, 0.1671], ["O", 0.3924, 0.9173, 0.1158], ["O", 0.6566, 0.2635, 0.2835], ["O", 0.227, 0.9701, 0.9649], ["Mg", 0.6894, 0.7019, 0.4992], ["Mg", 0.2501, 0.7625, 0.3833], ["O", 0.6391, 0.4263, 0.9025], ["N", 0.9421, 0.7856, 0.2837], ["Si", 0.3448, 0.1539, 0.311], ["N", 0.2275, 0.8737, 0.6932], ["Mg", 0.5043, 0.5065, 0.867], ["O", 0.024, 0.5652, 0.2426], ["Mg", 0.0728, 0.9247, 0.0095], ["Mg", 0.9368, 0.0648, 0.1337], ["Si", 0.7419, 0.3751, 0.5865], ["Mg", 0.2256, 0.8385, 0.8493], ["N", 0.8521, 0.6346, 0.4389], ["O", 0.5896, 0.6106, 0.7634], ["O", 0.0032, 0.7068, 0.0782], ["O", 0.8524, 0.45, 0.5597], ["O", 0.6592, 0.4574, 0.65], ["Mg", 0.4949, 0.5209, 0.6376], ["O", 0.4263, 0.4401, 0.7448], ["Si", 0.2496, 0.0029, 0.6603], ["O", 0.6815, 0.85, 0.0928], ["Si", 0.2987, 0.3611, 0.2189], ["Mg", 0.9052, 0.2134, 0.732], ["Si", 0.5163, 0.9974, 0.636]]}, "run_times": ["r²SCAN and HSE06 on the channel's crystal in our DFT code (8 atoms): 8 s on 16 vCPUs (Intel Xeon).", "melt, quench and vibrations of the glass with PET-MAD, 6 runs (126 atoms): 2,773 to 2,915 s each on 4 vCPUs (AMD EPYC).", "r²SCAN relaxation of the glass in our DFT code, 6 runs (126 atoms): 111 to 414 s each on 16 vCPUs (AMD EPYC).", "levels of the glass in our DFT code, once with HSE06 and twice with dielectric-dependent PBE0, 6 runs (126 atoms): 285 to 457 s each on 16 vCPUs (AMD EPYC).", "melt and quench of the insulator on the channel with PET-MAD, 10 runs (296 atoms): 785 to 2,644 s each on 16 vCPUs (AMD EPYC, Intel Xeon).", "r²SCAN relaxation of the stack in our DFT code, 10 runs (392 atoms): 193 to 670 s each on 16 vCPUs (AMD EPYC, Intel Xeon)."]}